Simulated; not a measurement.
{"series": "added X (6.3 per nm², or 1/2 for each (1×1) cell of the unreconstructed face), on bare Al(100)", "what_changes": "the halogen X", "about": "These values are gathered from the members' own records, and the series may have further members that aren't given here. A pair of members is compared in the methods that have both. The methods disagree on it if two put it in opposite orders, each by more than any stated margin, and it's otherwise too close to tell if one is within that margin. Signs are counted likewise. A percentage is null where the mean size is within the margin. Agreement between methods doesn't show that they're right.", "quantities": [{"quantity": "the mean energy of 1/2 X₂(g) → X(surface), in eV", "methods_and_checks": ["r²SCAN+rVV10, on the lowest structures that a search on learned potentials and DFT's relaxations found. A mean or a change counts from the starting surface. RPBE and rev-vdW-DF2 are single points on the r²SCAN+rVV10 structures and lattice, and of those only rev-vdW-DF2 has dispersion. The cell keeps the untreated lattice, so a modified layer can be strained. Energies have no zero-point, thermal or spin–orbit terms, and none is a barrier. Against measurements, r²SCAN+rVV10 overbound atoms on metals by a mean 12% of their bonds (28% for halogens), where RPBE erred by 5%, and its shifts of levels were off by 38%. Both missed our marks."], "members": [{"member": "F", "note": "Back bonds broken in the cell: 15. Added atoms that lie beneath a neighbour: 0. Atoms other than H, N, O, S and halogens that lie over 1.2 Å from the starting places that they best match: 2 Al (up to 2.0 Å; 2 lifted by over 1.5 Å, and at most 1.9).", "r²SCAN+rVV10": -4.76, "RPBE": -4.18, "rev-vdW-DF2": -4.52}, {"member": "Cl", "note": "Back bonds broken in the cell: 21. Added atoms that lie beneath a neighbour: 2. Atoms other than H, N, O, S and halogens that lie over 1.2 Å from the starting places that they best match: 3 Al (up to 6.2 Å; 3 lifted by over 1.5 Å, and at most 3.3). New bonds among the surface's own atoms: 4 Al–Al.", "r²SCAN+rVV10": -2.39, "RPBE": -1.98, "rev-vdW-DF2": -2.24}, {"member": "Br", "note": "Back bonds broken in the cell: 34. Added atoms that lie beneath a neighbour: 0. Atoms other than H, N, O, S and halogens that lie over 1.2 Å from the starting places that they best match: 8 Al (up to 2.5 Å; 4 lifted by over 1.5 Å, and at most 1.5). With so many moved, another matching of the atoms could give far fewer broken and new bonds. New bonds among the surface's own atoms: 16 Al–Al.", "r²SCAN+rVV10": -2.03, "RPBE": -1.57, "rev-vdW-DF2": -1.9}, {"member": "I", "note": "Back bonds broken in the cell: 28. Added atoms that lie beneath a neighbour: 0. Atoms other than H, N, O, S and halogens that lie over 1.2 Å from the starting places that they best match: 4 Al (up to 4.6 Å; 4 lifted by over 1.5 Å, and at most 1.6). New bonds among the surface's own atoms: 14 Al–Al.", "r²SCAN+rVV10": -1.59, "RPBE": -1.08, "rev-vdW-DF2": -1.49}], "agreement": {"margin": 0.03, "all methods": {"on_each_member's_sign": {"agree": 4, "disagree": 0}, "on_each_pair's_order": {"agree": 6, "disagree": 0}}, "RPBE against r²SCAN+rVV10": {"on_each_member's_sign": {"agree": 4, "disagree": 0}, "on_each_pair's_order": {"agree": 6, "disagree": 0}, "mean_difference": 0.49, "mean_absolute_difference_as_percent_of_the_mean_size": 18.2, "mean_absolute_difference_in_changes_between_members_as_percent_of_their_mean_size": 5.7}, "rev-vdW-DF2 against r²SCAN+rVV10": {"on_each_member's_sign": {"agree": 4, "disagree": 0}, "on_each_pair's_order": {"agree": 6, "disagree": 0}, "mean_difference": 0.155, "mean_absolute_difference_as_percent_of_the_mean_size": 5.8, "mean_absolute_difference_in_changes_between_members_as_percent_of_their_mean_size": 4.5}}}, {"quantity": "the change of the work function, in eV", "methods_and_checks": ["r²SCAN+rVV10, on the lowest structures that a search on learned potentials and DFT's relaxations found. A mean or a change counts from the starting surface. RPBE and rev-vdW-DF2 are single points on the r²SCAN+rVV10 structures and lattice, and of those only rev-vdW-DF2 has dispersion. The cell keeps the untreated lattice, so a modified layer can be strained. Energies have no zero-point, thermal or spin–orbit terms, and none is a barrier. Against measurements, r²SCAN+rVV10 overbound atoms on metals by a mean 12% of their bonds (28% for halogens), where RPBE erred by 5%, and its shifts of levels were off by 38%. Both missed our marks. A rebuilt layer's shift of levels depends on the structure that its search ended in, which all the methods share. In 76 such layers a second search moved it by a mean 22% (0.24 eV) in r²SCAN+rVV10, and by up to 2 eV, with a change of sign. It moved 78 plain overlayers' shifts by a mean 4%, and seven of those by 0.05 to 0.5 eV."], "members": [{"member": "F", "r²SCAN+rVV10": 0.86, "RPBE": 0.87, "rev-vdW-DF2": 0.9}, {"member": "Cl", "r²SCAN+rVV10": 1.02, "RPBE": 1.05, "rev-vdW-DF2": 1.05}, {"member": "Br", "r²SCAN+rVV10": 1.17, "RPBE": 1.14, "rev-vdW-DF2": 1.15}, {"member": "I", "r²SCAN+rVV10": 0.81, "RPBE": 0.77, "rev-vdW-DF2": 0.8}], "agreement": {"margin": 0.03, "all methods": {"on_each_member's_sign": {"agree": 4, "disagree": 0}, "on_each_pair's_order": {"agree": 6, "disagree": 0}}, "RPBE against r²SCAN+rVV10": {"on_each_member's_sign": {"agree": 4, "disagree": 0}, "on_each_pair's_order": {"agree": 6, "disagree": 0}, "mean_difference": -0.0075, "mean_absolute_difference_as_percent_of_the_mean_size": 2.8, "mean_absolute_difference_in_changes_between_members_as_percent_of_their_mean_size": 20.2}, "rev-vdW-DF2 against r²SCAN+rVV10": {"on_each_member's_sign": {"agree": 4, "disagree": 0}, "on_each_pair's_order": {"agree": 6, "disagree": 0}, "mean_difference": 0.01, "mean_absolute_difference_as_percent_of_the_mean_size": 2.6, "mean_absolute_difference_in_changes_between_members_as_percent_of_their_mean_size": 17.7}}}, {"quantity": "the energy to take off AlX(g), in eV", "methods_and_checks": ["r²SCAN+rVV10. Each value is one local removal from the lowest structure that a search found, with ligands from within 5 Å. What stays behind was only relaxed, so a value is an upper bound, and can jump by several eV between members with the atom that was within reach and how well its hole heals. All the methods share those structures, so their agreement doesn't make such a jump a trend in etching. None has been checked against a measurement. RPBE and rev-vdW-DF2 are single points on the r²SCAN+rVV10 structures and lattice, and of those only rev-vdW-DF2 has dispersion. The cell keeps the untreated lattice, so a modified layer can be strained. Energies have no zero-point, thermal or spin–orbit terms, and none is a barrier."], "members": [{"member": "F", "note": "Bonds cut: 7 Al–Al and 2 Al–F. It had none of its 1 ligand, and took 1 from other atoms.", "r²SCAN+rVV10": 3.14, "RPBE": 2.02, "rev-vdW-DF2": 2.42}, {"member": "Cl", "note": "Bonds cut: 1 Al–Al and 2 Al–Cl. It had 1 of its 1 ligand already.", "r²SCAN+rVV10": 2.28, "RPBE": 1.47, "rev-vdW-DF2": 1.98}, {"member": "Br", "note": "Bonds cut: 5 Al–Al. It had 1 of its 1 ligand already.", "r²SCAN+rVV10": 2.56, "RPBE": 1.54, "rev-vdW-DF2": 2.0}, {"member": "I", "note": "Bonds cut: 5 Al–Al. It had 1 of its 1 ligand already.", "r²SCAN+rVV10": 2.61, "RPBE": 1.47, "rev-vdW-DF2": 2.1}], "agreement": {"margin": 0.03, "all methods": {"on_each_member's_sign": {"agree": 4, "disagree": 0}, "on_each_pair's_order": {"agree": 3, "disagree": 1, "too_close_to_tell": 2}}, "RPBE against r²SCAN+rVV10": {"on_each_member's_sign": {"agree": 4, "disagree": 0}, "on_each_pair's_order": {"agree": 4, "disagree": 1, "too_close_to_tell": 1}, "mean_difference": -1.02, "mean_absolute_difference_as_percent_of_the_mean_size": 38.6, "mean_absolute_difference_in_changes_between_members_as_percent_of_their_mean_size": 41.4}, "rev-vdW-DF2 against r²SCAN+rVV10": {"on_each_member's_sign": {"agree": 4, "disagree": 0}, "on_each_pair's_order": {"agree": 5, "disagree": 0, "too_close_to_tell": 1}, "mean_difference": -0.522, "mean_absolute_difference_as_percent_of_the_mean_size": 19.7, "mean_absolute_difference_in_changes_between_members_as_percent_of_their_mean_size": 49.8}}}, {"quantity": "the energy to take off AlX₃(g), in eV", "methods_and_checks": ["r²SCAN+rVV10. Each value is one local removal from the lowest structure that a search found, with ligands from within 5 Å. What stays behind was only relaxed, so a value is an upper bound, and can jump by several eV between members with the atom that was within reach and how well its hole heals. All the methods share those structures, so their agreement doesn't make such a jump a trend in etching. None has been checked against a measurement. RPBE and rev-vdW-DF2 are single points on the r²SCAN+rVV10 structures and lattice, and of those only rev-vdW-DF2 has dispersion. The cell keeps the untreated lattice, so a modified layer can be strained. Energies have no zero-point, thermal or spin–orbit terms, and none is a barrier."], "members": [{"member": "F", "note": "Bonds cut: 8 Al–Al and 5 Al–F. It had none of its 3 ligands, and took 3 from other atoms.", "r²SCAN+rVV10": 2.36, "RPBE": 1.19, "rev-vdW-DF2": 1.94}, {"member": "Cl", "note": "Bonds cut: 2 Al–Cl. It had 3 of its 3 ligands already.", "r²SCAN+rVV10": 1.27, "RPBE": 0.35, "rev-vdW-DF2": 1.22}, {"member": "Br", "note": "Bonds cut: 5 Al–Al and 3 Al–Br. It had 1 of its 3 ligands, and took 2 from other atoms. With the rest in its lowest known form it would be 1.48 eV in r²SCAN+rVV10.", "r²SCAN+rVV10": 1.79, "RPBE": 0.67, "rev-vdW-DF2": 1.73}, {"member": "I", "note": "Bonds cut: 5 Al–Al and 3 Al–I. It had 1 of its 3 ligands, and took 2 from other atoms.", "r²SCAN+rVV10": 2.6, "RPBE": 0.99, "rev-vdW-DF2": 2.41}], "agreement": {"margin": 0.03, "all methods": {"on_each_member's_sign": {"agree": 4, "disagree": 0}, "on_each_pair's_order": {"agree": 5, "disagree": 1}}, "RPBE against r²SCAN+rVV10": {"on_each_member's_sign": {"agree": 4, "disagree": 0}, "on_each_pair's_order": {"agree": 5, "disagree": 1}, "mean_difference": -1.21, "mean_absolute_difference_as_percent_of_the_mean_size": 60.1, "mean_absolute_difference_in_changes_between_members_as_percent_of_their_mean_size": 46.5}, "rev-vdW-DF2 against r²SCAN+rVV10": {"on_each_member's_sign": {"agree": 4, "disagree": 0}, "on_each_pair's_order": {"agree": 6, "disagree": 0}, "mean_difference": -0.18, "mean_absolute_difference_as_percent_of_the_mean_size": 9.0, "mean_absolute_difference_in_changes_between_members_as_percent_of_their_mean_size": 27.2}}}]}